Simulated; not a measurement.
{"formula": "CsRb2ZnCl5", "space_group": "I4/mcm", "property": "relaxed structure and formation energy", "method": {"name": "r²SCAN+rVV10", "program": "dft"}, "notes": ["A learned potential took the relaxation's first steps, and DFT finished it. No distortion of lower symmetry was looked for, except any that an order of spins or orbitals brings, so the crystal may be unstable against one.", "The hull is built from a list of measured and predicted phases of these elements, in the same method. Most of those were relaxed by a learned potential and then loosely by DFT, which in a few left the potential's cell as it was.", "A label such as Cl1 counts that element's sites, in the structure's order.", "The formation energy is relative to bcc Cs, bcc Rb, hcp Zn and Cl₂ molecules.", "Our list of phases has no other structure of this formula, so none was compared.", "The gap of a halide in r²SCAN+rVV10 is typically 25 to 35% too narrow, by our tests."], "values": {"formation_energy_eV_per_atom": -2.09, "energy_above_hull_meV_per_atom": 0, "cohesive_energy_eV_per_atom": 3.28, "band_gap_eV": 4.91, "gap_is_direct": false, "least_direct_gap_eV": 4.93, "density_g_per_cm3": 3.33, "volume_Å3_per_atom": 30.31, "magnetic_order": "none", "dimensions_of_bonding": 3, "is_polar": false, "nearest_neighbours_Å": {"Zn–Cl": 2.26, "Rb–Cl": 3.24, "Cs–Cl": 3.54}, "neighbours": {"Cs": "10 Cl (2 at 3.54 and 8 at 3.65 Å)", "Rb": "8 Cl (2 at 3.24, 2 at 3.29 and 4 at 3.43 Å)", "Zn": "4 Cl at 2.26 Å [ZnCl₄ tetrahedron, angles 104 to 112°]", "Cl1": "4 Rb at 3.29 Å and 2 Cs at 3.54 Å", "Cl2": "1 Zn at 2.26 Å, 3 Rb (1 at 3.24 and 2 at 3.43 Å) and 2 Cs at 3.65 Å"}, "lowest_mixture_of_other_formulas": [{"formula": "Rb3ZnCl5", "space_group": "I4/mcm", "share_of_atoms": 0.5, "formation_energy_eV_per_atom": -2.065, "structure_is_by_analogy": true}, {"formula": "Cs2ZnCl4", "space_group": "Pnma", "share_of_atoms": 0.389, "formation_energy_eV_per_atom": -2.043, "structure_is_from": "the Materials Project"}, {"formula": "RbCl", "space_group": "Pm-3m", "share_of_atoms": 0.111, "formation_energy_eV_per_atom": -2.282, "structure_is_from": "the Materials Project"}], "energy_above_that_mixture_meV_per_atom": -10}, "structure": {"cell": {"a": 8.777, "c": 14.163}, "sites": [["Cs", "4a", 0, 0, 0.25], ["Rb", "8h", 0.1616, 0.6616, 0], ["Zn", "4b", 0, 0.5, 0.25], ["Cl", "4c", 0, 0, 0], ["Cl", "16l", 0.1432, 0.6432, 0.3483]], "relaxed_in": "r²SCAN+rVV10", "before_relaxation": {"source": "a calculated one from the Alexandria database", "space_group": "I4/mcm", "cell": {"a": 9.135, "c": 14.476}, "sites": [["Cs", "4a", 0, 0, 0.25], ["Rb", "8h", 0.1677, 0.6677, 0], ["Zn", "4b", 0, 0.5, 0.25], ["Cl", "4c", 0, 0, 0], ["Cl", "16l", 0.139, 0.639, 0.3478]]}}, "notes_on_the_results": {"notes": ["The RbCl in the mixture lies 5 meV per atom below its usual form, which is in space group Fm-3m (COD 9009736).", "The relaxed crystal is itself among the listed phases, one from Alexandria.", "No moments survive from a start with parallel spins.", "The band gap is indirect, from the zone-boundary point k = (0, 0, 1) to Γ. The least direct gap lies at Γ. Here k is in the reciprocal axes of the conventional cell."], "on_the_method": {"known_error": "On compounds with a large volume per atom in our tests, it missed measured formation enthalpies by 0.06 eV per atom and volumes by 1.7% on average. Its competing phases and elements may have used any of our builds. Put on one zero, their energies agreed within 0.13 meV per atom in nine of ten, but about one magnetic run in fifty ended in another state."}}, "run_times": {"relaxation_and_ground_state": ["The learned potential PET-MAD, first guess at the structure, which DFT may not use (18 atoms): 15 s on 4 vCPUs (AMD EPYC).", "r²SCAN+rVV10 single point, 2 runs (18 atoms): 11 s (16 k-points, spin-polarised) and 22 s (75 k-points) on 4 vCPUs.", "r²SCAN+rVV10 relaxation (18 atoms, 16 k-points, 5 steps): 8 s on 16 vCPUs (Intel Xeon).", "r²SCAN+rVV10 single point with band energies, 2 runs (18 atoms, 16 k-points): 7 s (bands at 13 k-points) and 8 s (bands at 37 k-points) on 16 vCPUs (Intel Xeon).", "Together these used 9.3 vCPU-minutes."]}}